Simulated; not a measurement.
{"material": "amorphous Zr₇₀Sr₃₀ oxynitride with 20% N", "family": "amorphous high-κ oxides", "design": {"base": "Zr", "second": "Sr", "second_percent": 30, "third": null, "third_percent": 0, "fourth": null, "fourth_percent": 0, "nitrogen": 20}, "nominal_atomic_percent": {"N": 12.14, "O": 48.57, "Sr": 11.79, "Zr": 27.5}, "method": "One cell of this glass, which learned potentials quenched from the melt and DFT then relaxed. One cell's values scatter about the glass's. Springs kept the hot anions from pairing. So fast a quench leaves more disorder than a real glass has, and the composition may really crystallise or unmix. VASP then calculated the cells in r²SCAN+rVV10 at one k-point, without spin. A cell counts as relaxed if no force is over 0.15 eV/Å. A learned potential proposes how the ions follow a strain or a field, and directions in which it slides are pinned. That can leave one cell's modulus a fifth too high. The moduli are Voigt's averages, an upper bound. Neighbours are counted within 1.32 times the cation's usual distance to its three nearest anions, and their means are over the cations. The mean bond length averages each kind of bond's median. The formation energy is from the elements' crystals and molecules, whose runs had their own cutoff and k-meshes, with no correction. The electrons' responses are plain r²SCAN's. The spectrum is of independent electrons on a finer mesh, with the empty bands raised by HSE06's shift. Tauc's line is fitted where α is 30,000 to 200,000 per cm, and no gap is given where it ends well below the cells' lowest transitions. The index is at 633 nm, from ε∞ in a finite field, with that spectrum's dispersion.", "check_against_measurements": {"summary": "Against measurements on dense films and bulk glasses of oxides and oxynitrides, this method's mean error, and its root-mean-square error in a change, were: density 1% low and 5% (45 cases); Young's modulus 18% low and 21% (29 cases); index 1% high and 3% (34 cases); dielectric constant κ 3% low and 37% (76 cases); Tauc gap 13% low and 23% (31 cases, and 1 with no value). Over amorphous materials of all sorts, they were 1% high and 2% for 50 bond lengths, and 1% high and 13% for 53 coordination numbers. No formation energy or thermal conductivity was compared.", "properties": {"density": {"bar": "met", "least_change_taken_as_resolved": "12%"}, "Young's modulus": {"bar": "missed, with an error in a change of 21% (23% among films), against a bar of 11% and 64% for predicting no change", "least_change_taken_as_resolved": "26%"}, "refractive index": {"bar": "missed, with an error in a change of 4.1% among films, against a bar of 3.5% and 19% for predicting no change", "least_change_taken_as_resolved": "7%"}, "dielectric constant κ": {"bar": "missed, with an error in a change of 37% (45% among films), against a bar of 15% and 90% for predicting no change", "least_change_taken_as_resolved": "57%"}, "Tauc gap": {"bar": "missed, with an error in a change of 23%, against a bar of 9% and 39% for predicting no change", "least_change_taken_as_resolved": "26%"}, "mean bond length": {"bar": "missed, with an error in a change of 2.7% among films, against a bar of 2% and 22% for predicting no change", "least_change_taken_as_resolved": "4%"}, "mean coordination number": {"bar": "missed, with an error in a change of 13% (15% among films), against a bar of 10% and 69% for predicting no change", "least_change_taken_as_resolved": "17%"}}}, "known_limit": "In the comparison with measurements, five of nine films with much La or Zr had a calculated κ of 1.6 to 1.8 times the measured one, though two of LaLuO₃ had a third too little. So a rise in κ that comes from adding either may not be real.", "atoms_in_the_cell": {"N": 12, "O": 47, "Sr": 11, "Zr": 27}, "density_g_per_cm3": 5.124, "youngs_modulus_gpa": 91.384, "mean_coordination": 6.079, "mean_bond_length_angstrom": 2.293, "formation_energy_ev_per_atom": -3.102, "bulk_modulus_gpa": 83.273, "shear_modulus_gpa": 34.691, "failures": [], "structure_from_the_learned_potential": {"cubic_cell_side_angstrom": 11.265, "positions_angstrom": {"N": [[8.509, 3.506, 5.982], [1.086, 10.421, 5.426], [9.346, 10.231, 1.975], [5.568, 3.089, 5.92], [2.95, 3.879, 6.691], [2.457, 3.333, 9.693], [6.497, 0.344, 8.544], [6.554, 2.677, 0.343], [3.182, 7.415, 10.693], [5.868, 8.416, 7.422], [1.268, 6.34, 8.605], [7.584, 0.959, 3.8]], "O": [[10.48, 6.38, 2.23], [8.27, 0.702, 10.768], [11.245, 7.923, 10.918], [7.861, 4.345, 3.222], [3.122, 9.212, 8.23], [8.31, 2.806, 8.856], [3.872, 6.485, 5.799], [4.939, 5.268, 0.944], [6.576, 7.789, 1.398], [4.089, 9.215, 1.845], [6.913, 9.135, 4.489], [4.007, 0.933, 10.714], [0.125, 0.981, 3.074], [4.327, 5.869, 8.688], [0.803, 8.879, 2.619], [8.556, 9.671, 7.311], [5.394, 3.328, 2.973], [0.828, 6.122, 5.485], [0.143, 3.203, 5.77], [9.345, 2.217, 1.588], [8.334, 9.434, 9.947], [5.048, 9.656, 10.427], [3.264, 0.586, 2.136], [6.121, 0.127, 5.862], [2.565, 6.666, 2.405], [9.179, 6.53, 5.163], [1.406, 1.41, 7.925], [6.334, 10.997, 1.06], [10.67, 3.363, 10.999], [1.531, 3.363, 2.664], [1.777, 9.967, 10.869], [6.675, 4.673, 7.776], [8.616, 0.948, 6.772], [4.953, 6.997, 3.444], [8.154, 4.771, 0.11], [0.965, 1.304, 0.17], [6.397, 5.951, 5.581], [10.308, 1.076, 8.936], [4.238, 9.424, 5.383], [0.36, 9.519, 8.319], [5.242, 2.666, 8.885], [3.562, 0.504, 7.092], [9.631, 9.605, 4.726], [1.184, 5.448, 0.188], [10.979, 3.866, 8.295], [8.894, 6.663, 8.025], [6.462, 7.483, 9.953]], "Sr": [[3.479, 4.903, 3.815], [10.298, 5.711, 10.104], [10.654, 10.354, 11.069], [1.807, 1.698, 4.648], [10.36, 4.76, 4.008], [3.554, 2.739, 1.012], [10.559, 8.135, 6.46], [6.119, 4.874, 9.963], [8.54, 7.799, 3.089], [2.309, 8.127, 4.509], [5.099, 10.851, 3.481]], "Zr": [[8.117, 5.466, 6.445], [0.788, 7.077, 1.406], [7.984, 10.755, 5.255], [8.531, 0.018, 8.691], [0.153, 2.37, 1.602], [3.344, 2.398, 8.057], [11.01, 10.31, 3.463], [9.985, 2.55, 7.044], [6.644, 4.318, 1.627], [5.963, 1.038, 10.469], [0.636, 2.35, 9.66], [6.762, 2.419, 7.454], [1.149, 4.876, 6.952], [6.781, 9.187, 0.099], [6.931, 2.903, 4.368], [1.699, 10.689, 7.285], [2.504, 5.468, 9.955], [4.546, 7.928, 9.174], [1.487, 8.346, 9.57], [4.844, 5.005, 6.791], [8.651, 2.823, 10.882], [4.373, 7.255, 1.544], [3.361, 10.609, 0.569], [5.493, 7.805, 5.243], [8.156, 0.54, 1.839], [5.076, 10.422, 7.156], [7.66, 8.195, 8.398]]}}, "structure_relaxed_by_dft": {"cubic_cell_side_angstrom": 11.21, "positions_angstrom": {"N": [[8.441, 3.429, 5.95], [1.075, 10.376, 5.342], [9.246, 10.149, 1.971], [5.489, 3.046, 5.896], [2.937, 3.882, 6.604], [2.467, 3.323, 9.611], [6.472, 0.285, 8.506], [6.518, 2.671, 0.367], [3.159, 7.396, 10.664], [5.842, 8.35, 7.388], [1.265, 6.312, 8.57], [7.549, 0.98, 3.809]], "O": [[10.43, 6.377, 2.231], [8.205, 0.686, 10.731], [11.169, 7.884, 10.844], [7.811, 4.369, 3.195], [3.115, 9.187, 8.181], [8.254, 2.724, 8.818], [3.844, 6.495, 5.78], [4.849, 5.235, 0.869], [6.546, 7.701, 1.39], [4.058, 9.183, 1.879], [6.876, 9.097, 4.452], [3.976, 0.931, 10.738], [0.084, 1.003, 3.065], [4.306, 5.842, 8.647], [0.822, 8.908, 2.519], [8.532, 9.594, 7.256], [5.329, 3.356, 2.95], [0.858, 6.096, 5.421], [0.151, 3.19, 5.722], [9.295, 2.203, 1.574], [8.337, 9.372, 9.91], [5.04, 9.627, 10.402], [3.19, 0.621, 2.224], [6.128, 0.162, 5.877], [2.541, 6.657, 2.405], [9.156, 6.462, 5.136], [1.385, 1.438, 7.835], [6.288, 10.942, 1.097], [10.622, 3.351, 10.941], [1.507, 3.391, 2.679], [1.748, 9.931, 10.807], [6.641, 4.614, 7.715], [8.621, 0.904, 6.75], [4.942, 6.917, 3.417], [8.119, 4.767, 0.106], [1.002, 1.311, 0.185], [6.381, 5.916, 5.535], [10.293, 1.041, 8.94], [4.236, 9.403, 5.355], [0.357, 9.466, 8.236], [5.232, 2.601, 8.853], [3.543, 0.506, 7.031], [9.593, 9.51, 4.705], [1.183, 5.405, 0.206], [10.899, 3.856, 8.248], [8.874, 6.599, 7.987], [6.44, 7.451, 9.919]], "Sr": [[3.384, 4.898, 3.832], [10.231, 5.681, 10.05], [10.594, 10.303, 11.053], [1.855, 1.674, 4.569], [10.33, 4.711, 3.961], [3.547, 2.773, 1.041], [10.518, 8.055, 6.417], [6.104, 4.83, 9.89], [8.49, 7.719, 3.084], [2.319, 8.14, 4.449], [5.078, 10.839, 3.491]], "Zr": [[8.088, 5.405, 6.423], [0.791, 7.059, 1.384], [7.969, 10.676, 5.244], [8.511, 11.206, 8.666], [0.151, 2.391, 1.592], [3.351, 2.393, 7.958], [10.96, 10.27, 3.456], [9.966, 2.509, 7.007], [6.598, 4.36, 1.601], [5.918, 1.027, 10.412], [0.645, 2.337, 9.616], [6.738, 2.333, 7.373], [1.145, 4.855, 6.909], [6.782, 9.139, 0.132], [6.857, 2.918, 4.328], [1.682, 10.652, 7.225], [2.509, 5.437, 9.919], [4.535, 7.912, 9.152], [1.464, 8.316, 9.513], [4.822, 5.014, 6.752], [8.599, 2.808, 10.841], [4.34, 7.215, 1.518], [3.287, 10.583, 0.638], [5.471, 7.769, 5.198], [8.093, 0.538, 1.857], [5.056, 10.362, 7.143], [7.647, 8.134, 8.365]]}}, "run_times": ["melt and quench on the learned potential PET-MAD-S 1.6 (with VASP's single points, to correct its pressure), 6 runs (97 to 102 atoms): 6,695 to 14,755 s each on 4 vCPUs (AMD EPYC).", "r²SCAN+rVV10 relaxation in VASP, 6 runs (97 to 102 atoms): 287 to 1,631 s each on 16 vCPUs (AMD EPYC, Intel Xeon).", "r²SCAN response to a field in VASP, 4 runs (97 to 102 atoms): 1,456 to 3,047 s each on 16 vCPUs (AMD EPYC, Intel Xeon).", "r²SCAN+rVV10 force constants in VASP, 4 runs (97 to 102 atoms): 453 to 1,046 s each on 16 vCPUs (AMD EPYC, Intel Xeon).", "r²SCAN+rVV10 elastic constants in VASP, 6 runs (97 to 102 atoms): 936 to 1,121 s each on 16 vCPUs (AMD EPYC, Intel Xeon).", "HSE06 levels in VASP, 4 runs (97 to 102 atoms): 264 to 392 s each on 16 vCPUs (AMD EPYC, Intel Xeon).", "r²SCAN optical spectrum in VASP, 4 runs (97 to 102 atoms): 677 to 1,105 s each on 16 vCPUs (AMD EPYC, Intel Xeon)."]}